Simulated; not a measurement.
{"formula": "Rh4GaGe3", "space_group": "R3", "property": "plasma frequency and Fermi velocity", "method": {"name": "r²SCAN", "program": "The DFT code and BoltzTraP2 26.3.1", "known_error": "In our tests on 28 metals, its plasma frequencies missed the measured ones by 13% in the median and were mostly too high, most of all in the magnets Fe and FeSn, at 1.7 and 2.6 times the measured."}, "notes": ["BoltzTraP2 interpolated the bands from 342 irreducible k-points. The sums over the Fermi surface are at 300 K, without spin–orbit coupling. The plasma frequency is Drude's, unscreened. All electrons are taken to have one mean free path λ, which isn't calculated. Correlations that make electrons heavier are left out."], "values": {"plasma_frequency_eV": 2.94, "rms_fermi_velocity_1e5_m_per_s": 2.77, "resistivity_times_mean_free_path_1e-16_ohm_m2": 16.6, "lowest_plasma_frequency_eV": 2.92, "highest_plasma_frequency_eV": 2.96, "resistivity_times_mean_free_path_along_best_axis_1e-16_ohm_m2": 16.2, "resistivity_times_mean_free_path_along_worst_axis_1e-16_ohm_m2": 16.8}, "structure": {"cell": {"a": 6.835, "c": 8.482}, "sites": [["Rh", "3a", 0, 0, 0], ["Rh", "9b", 0.0079, 0.7519, 0.4842], ["Ga", "3a", 0, 0, 0.7034], ["Ge", "9b", 0.1025, 0.3868, 0.9183]], "relaxed_in": "r²SCAN", "starting_structure": "a calculated one from the Materials Project"}, "ground_state": {"method": "r²SCAN", "program": "dft", "energy_above_hull_meV_per_atom": 57, "magnetic_order": "none"}, "notes_on_the_results": {"notes": ["The plasma frequency is 2.92 eV in the ab plane and 2.96 along c, with a root mean square of 2.94. On their own k-mesh, these sums have 0.61 states per eV and atom at the Fermi level.", "The resistivity times λ is 16.8 × 10⁻¹⁶ Ω m² in the ab plane and 16.2 along c, with a harmonic mean of 16.6."]}, "run_times": {"this_property": ["r²SCAN single point with band energies (8 atoms, 432 k-points, bands at 120 k-points): 29 s on 4 vCPUs (AMD EPYC).", "r²SCAN single point with band energies, 2 runs (8 atoms, 432 k-points): 15 s (bands at 320 k-points) and 17 s (bands at 342 k-points) on 16 vCPUs (AMD EPYC).", "BoltzTraP2, band interpolation and Boltzmann transport, 2 runs (8 atoms, 4 bands): 3 s (120 irreducible k-points) and 3 s (342 irreducible k-points) on 4 vCPUs (AMD EPYC).", "Together these used 11 vCPU-minutes."]}}